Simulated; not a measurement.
{"material": "amorphous SiO₂/largely crystalline HfO₂ with an oxide layer of 75% La and 25% Sm", "family": "dipole layers between amorphous silica and largely crystalline hafnia", "design": {"dopant": "La", "codopant": "Sm", "share": 25}, "added_cations_1e14_per_cm2": {"La": 5.44, "Sm": 1.81}, "method": "Learned potentials made this structure. NEP89 quenched the two films, and PET-MAD relaxed them, and then, with every mass set to 25 u, melted the middle of the stack at 5000 K, held it at 3200 K for 4.5 ps, cooled it to 1400 K in 9 ps and then to 100 K, and relaxed it. r²SCAN in our DFT code at 500 eV (PAW, Γ point, dipole correction) then relaxed it for up to 12 steps, towards 0.12 eV/Å. Atoms tagged 0 stayed where the potentials put them, and those tagged 2 moved as one body. The undoped stacks' and crystalline oxides' values were calculated beforehand in our DFT code, with the same PAW files. A threshold shift is the vacuum step of a blank, which is the same stack with a layer of HfO₂, less this stack's. The learned potential is poor for open 4f shells, so it melted Y in place of Sm, and only the DFT relaxation tells the two apart. There Sm is trivalent, with its 4f electrons held in the core, so their levels are left out of the gap.", "check_against_measurements": "This method missed its check: for six elements, differences between mean shifts were 0.32 V off, where 0.25 was allowed and predicting no change gives 0.44. That supports a large change's direction, and not its size. The other quantities are unchecked. No measured shift was compared for Sm.", "limits": "There is no silicon channel, gate metal or fixed charge, and the layer was put at the interface by hand. The potentials have no explicit long-range electrostatics. PET-MAD's energies favour large dipoles more than r²SCAN's do, so it probably exaggerates differences between layers. The slab's free faces can set its gap. The melt's height is fixed by an assumed volume for each oxide, which the added thickness mostly repeats.", "note": "This is one small glass. Its step scatters from glass to glass by 0.6 to 1.2 V, depending on the layer, so only the mean of many is a prediction. A state's shares are as our DFT code divides it among the atoms, and another division would give other shares.", "caution": "Some of these results are doubtful; see the notes after them.", "zero_of_the_shifts": "The blank only adds HfO₂ to HfO₂, which should shift nothing, yet its vacuum step lies 0.26 ± 0.05 V from that of the stack with no layer, for an unknown cause. So the zero of these shifts is unsure by about that much, and those from the blank were mostly more negative than the measured ones.", "threshold_shift_of_all_cells_V": {"mean": -0.629, "standard_error": 0.072, "cells": 127, "mean_from_the_stack_with_no_layer": -0.373}, "r2SCAN": {"vacuum_step_hafnia_less_silica_eV": -1.136, "slab_gap_eV": 3.866, "highest_filled_state_shares": {"O": 0.94, "Si": 0.0, "Hf": 0.05, "Sm": 0.0, "La": 0.01}, "lowest_empty_state_shares": {"O": 0.44, "Si": 0.0, "Hf": 0.54, "Sm": 0.0, "La": 0.01}, "threshold_shift_V": -0.457, "largest_force_left_eV_per_angstrom": 0.044, "dopants": {"La": {"effective_coordination_number": 5.42, "oxygen_bond_angstrom": 2.427, "share_of_its_oxygens_on_Si": 0.32, "share_of_its_oxygens_on_Hf": 0.64}, "Sm": {"effective_coordination_number": 5.52, "oxygen_bond_angstrom": 2.328, "share_of_its_oxygens_on_Si": 0.7, "share_of_its_oxygens_on_Hf": 0.2}}, "Si_O_Si_bridges": 43, "oxygens_on_one_Si": 10, "O_O_bonds": 0}, "structure_from_the_learned_potentials": {"cell_angstrom": [10.5, 10.5, 30.0], "elements": "O O O Si O O Si O O Si Si Si O O Si Si O Si O Si O Si Si Si O O Si O Si O O O Si Si O O Si O O Si O O Si O O O O O O O O O O Si O Si Si O O Si O O O O O O O O Si O O O O O O O Hf Hf Hf Hf Hf Hf O Hf O Hf O O O O Hf O Hf O O O Hf O O Hf O O O O O O Hf Hf O O O O Hf Hf O O O O O O O O O O Hf O O O O O Hf Hf Hf Hf O Hf O Hf O O O O O Hf Sm La O La O Sm O O O O La O La O La O La O O O", "tags": "10010000100000111011110111110010001010000100001011110011000110000111010121122221211111121222112222112211111121212121211121222121221122221212122111111111111111111111", "positions_angstrom": [[2.423, 6.254, 15.326], [1.394, 6.51, 7.756], [8.62, 4.161, 5.499], [1.11, 6.12, 11.087], [8.257, 10.079, 9.039], [5.277, 7.773, 5.971], [3.845, 8.242, 6.539], [9.301, 0.424, 6.937], [5.083, 8.524, 10.26], [4.896, 7.31, 9.249], [1.675, 0.043, 9.125], [8.517, 4.153, 8.627], [9.757, 8.275, 7.67], [2.667, 0.768, 8.088], [8.429, 10.441, 10.643], [7.576, 2.938, 10.989], [6.612, 10.062, 15.311], [6.628, 7.547, 6.825], [4.443, 5.986, 10.031], [3.494, 0.975, 11.335], [3.978, 2.145, 10.286], [9.662, 6.169, 13.364], [4.367, 3.67, 6.542], [5.655, 9.303, 11.531], [9.773, 9.771, 11.289], [3.424, 9.502, 14.522], [10.099, 9.382, 12.852], [0.411, 8.211, 15.604], [2.022, 5.938, 6.374], [6.277, 7.185, 8.392], [7.233, 9.636, 11.413], [3.202, 4.806, 6.407], [3.911, 0.792, 7.077], [8.727, 9.536, 7.588], [6.473, 2.548, 9.867], [3.847, 7.892, 8.143], [0.954, 6.703, 15.728], [3.892, 2.138, 6.119], [4.679, 3.568, 8.131], [0.535, 7.675, 8.477], [0.061, 2.708, 6.668], [7.024, 3.302, 12.438], [7.195, 4.681, 6.169], [7.486, 8.92, 6.757], [1.434, 8.998, 8.721], [0.747, 5.16, 5.657], [8.119, 5.826, 13.539], [3.81, 9.864, 6.296], [0.309, 6.971, 9.963], [8.422, 1.51, 11.078], [9.693, 7.785, 13.077], [2.849, 1.128, 12.855], [7.202, 4.192, 7.707], [10.064, 4.243, 6.319], [0.063, 5.546, 12.175], [3.475, 5.638, 11.289], [5.148, 2.332, 9.06], [7.341, 6.294, 6.108], [0.371, 0.977, 8.923], [2.247, 10.469, 13.912], [2.335, 0.111, 10.582], [2.702, 7.331, 5.784], [9.688, 4.899, 7.77], [8.979, 2.593, 8.744], [5.714, 4.137, 5.691], [2.133, 4.882, 10.672], [5.97, 5.625, 17.899], [8.252, 4.314, 10.241], [9.943, 1.676, 7.792], [2.442, 6.934, 11.778], [5.21, 1.019, 8.073], [4.866, 0.183, 11.637], [9.977, 0.99, 24.501], [3.077, 1.963, 20.641], [1.241, 9.24, 18.063], [1.228, 3.383, 22.485], [2.981, 4.8, 22.966], [1.228, 2.137, 24.073], [8.234, 7.382, 24.076], [1.198, 2.597, 20.393], [6.48, 4.801, 22.966], [1.09, 0.837, 17.135], [4.744, 3.518, 18.796], [9.062, 7.126, 20.609], [9.977, 9.829, 20.907], [1.798, 5.864, 19.561], [9.844, 5.127, 20.925], [8.239, 8.631, 22.493], [8.547, 8.451, 19.086], [1.23, 5.91, 22.686], [9.981, 10.046, 22.979], [1.232, 8.632, 22.493], [9.937, 8.476, 17.348], [1.137, 4.009, 18.993], [9.984, 8.678, 24.455], [2.979, 8.68, 24.449], [8.229, 2.135, 24.071], [2.978, 3.433, 24.441], [3.058, 4.765, 20.801], [4.906, 2.646, 20.584], [9.978, 3.431, 24.446], [4.729, 0.662, 22.682], [3.426, 7.213, 20.035], [5.485, 8.852, 18.269], [3.171, 5.591, 18.188], [6.219, 4.539, 20.825], [4.765, 5.606, 19.602], [6.208, 3.439, 17.222], [4.731, 5.914, 22.678], [2.981, 1.464, 17.253], [6.477, 3.431, 24.437], [9.621, 2.38, 20.44], [2.978, 10.048, 22.975], [6.941, 7.341, 18.183], [2.984, 6.237, 24.494], [6.375, 9.927, 20.856], [8.232, 0.658, 22.687], [0.446, 7.434, 19.969], [4.851, 3.683, 15.755], [6.802, 2.074, 20.409], [2.979, 0.992, 24.497], [7.597, 3.706, 15.713], [1.227, 0.66, 22.688], [4.727, 3.388, 22.482], [6.479, 10.049, 22.974], [6.083, 7.13, 20.151], [6.481, 6.238, 24.493], [5.639, 6.626, 14.82], [8.235, 3.383, 22.485], [8.232, 5.911, 22.682], [8.202, 3.818, 20.3], [4.838, 8.754, 20.303], [4.728, 2.138, 24.067], [4.732, 7.384, 24.072], [9.98, 6.236, 24.498], [9.981, 4.798, 22.97], [10.39, 5.774, 14.814], [1.231, 7.383, 24.077], [8.292, 5.933, 19.233], [6.482, 8.68, 24.446], [3.085, 9.793, 20.798], [4.73, 8.636, 22.49], [6.477, 0.991, 24.495], [1.258, 9.461, 20.075], [3.832, 7.291, 13.893], [9.469, 4.488, 16.991], [0.287, 2.626, 16.713], [8.249, 0.454, 19.715], [9.094, 10.116, 13.873], [6.218, 4.621, 13.999], [0.53, 6.354, 17.31], [9.492, 10.415, 17.13], [4.301, 5.303, 12.614], [0.982, 0.899, 19.3], [4.736, 10.427, 16.542], [5.476, 8.356, 12.8], [2.822, 3.814, 16.811], [8.011, 3.399, 18.37], [7.334, 8.125, 14.272], [1.439, 0.607, 15.155], [8.214, 1.084, 15.434], [1.185, 9.552, 13.064], [8.23, 7.511, 16.625], [6.372, 1.469, 17.182]]}, "structure_after_r2SCAN": {"cell_angstrom": [10.5, 10.5, 30.0], "elements": "O O O Si O O Si O O Si Si Si O O Si Si O Si O Si O Si Si Si O O Si O Si O O O Si Si O O Si O O Si O O Si O O O O O O O O O O Si O Si Si O O Si O O O O O O O O Si O O O O O O O Hf Hf Hf Hf Hf Hf O Hf O Hf O O O O Hf O Hf O O O Hf O O Hf O O O O O O Hf Hf O O O O Hf Hf O O O O O O O O O O Hf O O O O O Hf Hf Hf Hf O Hf O Hf O O O O O Hf Sm La O La O Sm O O O O La O La O La O La O O O", "tags": "10010000100000111011110111110010001010000100001011110011000110000111010121122221211111121222112222112211111121212121211121222121221122221212122111111111111111111111", "positions_angstrom": [[2.263, 6.507, 15.228], [1.394, 6.51, 7.756], [8.62, 4.161, 5.499], [1.051, 6.178, 11.075], [8.257, 10.079, 9.039], [5.277, 7.773, 5.971], [3.845, 8.242, 6.539], [9.301, 0.424, 6.937], [5.126, 8.604, 10.152], [4.896, 7.31, 9.249], [1.675, 0.043, 9.125], [8.517, 4.153, 8.627], [9.757, 8.275, 7.67], [2.667, 0.768, 8.088], [8.475, 10.496, 10.604], [7.6, 2.96, 10.997], [6.55, 10.652, 14.83], [6.628, 7.547, 6.825], [4.417, 6.022, 10.053], [3.5, 1.096, 11.239], [3.915, 2.272, 10.199], [9.608, 6.452, 13.28], [4.367, 3.67, 6.542], [5.662, 9.45, 11.385], [9.87, 9.884, 11.158], [3.41, 9.881, 14.49], [10.194, 9.6, 12.742], [0.456, 8.655, 15.394], [2.022, 5.938, 6.374], [6.277, 7.185, 8.392], [7.27, 9.707, 11.393], [3.202, 4.806, 6.407], [3.911, 0.792, 7.077], [8.727, 9.536, 7.588], [6.446, 2.561, 9.921], [3.847, 7.892, 8.143], [0.859, 7.128, 15.639], [3.892, 2.138, 6.119], [4.679, 3.568, 8.131], [0.535, 7.675, 8.477], [0.061, 2.708, 6.668], [7.174, 3.292, 12.501], [7.195, 4.681, 6.169], [7.486, 8.92, 6.757], [1.434, 8.998, 8.721], [0.747, 5.16, 5.657], [8.051, 6.187, 13.316], [3.81, 9.864, 6.296], [0.23, 6.974, 9.933], [8.463, 1.555, 11.044], [9.768, 8.029, 12.943], [2.902, 1.377, 12.732], [7.202, 4.192, 7.707], [10.064, 4.243, 6.319], [0.032, 5.663, 12.212], [3.397, 5.722, 11.282], [5.148, 2.332, 9.06], [7.341, 6.294, 6.108], [0.371, 0.977, 8.923], [2.24, 10.786, 13.81], [2.375, 0.139, 10.559], [2.702, 7.331, 5.784], [9.688, 4.899, 7.77], [8.979, 2.593, 8.744], [5.714, 4.137, 5.691], [2.068, 4.93, 10.689], [5.98, 6.192, 17.644], [8.245, 4.333, 10.233], [9.943, 1.676, 7.792], [2.376, 7.046, 11.677], [5.21, 1.019, 8.073], [4.923, 0.358, 11.441], [9.92, 1.746, 24.206], [2.996, 2.639, 20.433], [1.117, 9.859, 17.82], [1.171, 4.139, 22.19], [2.924, 5.556, 22.672], [1.171, 2.894, 23.778], [8.177, 8.138, 23.781], [1.112, 3.25, 20.154], [6.423, 5.557, 22.671], [1.101, 1.404, 16.894], [4.704, 4.109, 18.507], [9.028, 7.84, 20.313], [9.897, 10.547, 20.611], [1.75, 6.556, 19.212], [9.796, 5.833, 20.644], [8.182, 9.388, 22.199], [8.537, 9.103, 18.753], [1.173, 6.667, 22.391], [9.924, 10.802, 22.684], [1.174, 9.388, 22.198], [9.841, 9.187, 17.008], [1.106, 4.648, 18.752], [9.927, 9.434, 24.161], [2.922, 9.436, 24.154], [8.172, 2.891, 23.776], [2.921, 4.189, 24.146], [3.05, 5.466, 20.501], [4.814, 3.324, 20.342], [9.922, 4.187, 24.152], [4.672, 1.418, 22.387], [3.374, 7.895, 19.697], [5.455, 9.453, 17.963], [3.157, 6.227, 17.886], [6.164, 5.251, 20.542], [4.712, 6.275, 19.304], [6.267, 3.883, 17.062], [4.674, 6.671, 22.383], [3.013, 1.913, 16.991], [6.42, 4.188, 24.142], [9.562, 3.066, 20.218], [2.92, 10.804, 22.68], [6.908, 7.925, 17.904], [2.927, 6.994, 24.2], [6.3, 10.64, 20.544], [8.174, 1.414, 22.392], [0.425, 8.11, 19.77], [4.919, 3.957, 15.569], [6.72, 2.776, 20.218], [2.922, 1.748, 24.202], [7.667, 4.121, 15.555], [1.17, 1.416, 22.393], [4.67, 4.144, 22.188], [6.422, 10.805, 22.68], [6.03, 7.809, 19.863], [6.424, 6.994, 24.199], [5.616, 7.005, 14.735], [8.178, 4.139, 22.19], [8.175, 6.667, 22.388], [8.136, 4.537, 20.088], [4.786, 9.429, 20.004], [4.671, 2.894, 23.772], [4.675, 8.14, 23.778], [9.923, 6.992, 24.204], [9.924, 5.554, 22.676], [10.236, 6.194, 14.793], [1.174, 8.139, 23.782], [8.245, 6.588, 18.977], [6.425, 9.436, 24.152], [3.033, 10.475, 20.499], [4.673, 9.393, 22.196], [6.42, 1.748, 24.2], [1.181, 10.13, 19.831], [3.728, 7.629, 13.858], [9.559, 4.909, 16.883], [0.525, 3.258, 16.436], [8.135, 1.202, 19.356], [9.177, 10.41, 13.678], [6.186, 4.938, 13.848], [0.466, 6.913, 17.233], [9.472, 11.102, 16.731], [4.196, 5.426, 12.619], [0.937, 1.572, 19.022], [4.787, 11.006, 16.274], [5.39, 8.574, 12.671], [2.872, 4.322, 16.604], [8.01, 3.931, 18.21], [7.298, 8.536, 14.048], [1.37, 1.029, 14.923], [8.143, 1.648, 14.888], [1.279, 9.774, 12.953], [8.151, 8.19, 16.316], [6.522, 1.924, 17.058]]}, "notes_on_the_results": {"known_limit": "Where our DFT code holds a lanthanide's 4f shell in the core, it uses pslibrary's PAW files with an added f projector. That projector was set by agreement with VASP, so a repeat in VASP isn't wholly independent. "}, "run_times": ["melt and quench of 2 cells with the learned potential PET-MAD, 64 runs (164 atoms): 2,258 to 6,462 s each on 4 vCPUs (AMD EPYC, Intel Xeon).", "r²SCAN relaxation in our DFT code, 128 runs (164 atoms): 135 to 974 s each on 16 vCPUs (AMD EPYC, Intel Xeon).", "HSE06 single point in our DFT code, 4 runs (164 atoms): 419 to 680 s each on 16 vCPUs (AMD EPYC, Intel Xeon)."]}